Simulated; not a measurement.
{"formula": "K2TeI6", "space_group": "P2_1/c", "property": "self-trapping of a carrier as a small polaron", "of": {"carrier": "hole"}, "method": {"name": "r²SCAN+rVV10 supercell at one k-point, searched from several distortions in PBEsol, with the carrier's self-interaction avoided by taking its energy from an orbital of the distorted, neutral cell and its forces from a run with a twentieth of it, and corrected for the cell's size", "program": "VASP 6.6.1, with our DFT code for the permittivities, and pydefect 0.10.1 for the correction", "known_error": "In 34 cases in oxides and halides, of which only three were free holes, it agreed with measurement on whether a carrier traps itself."}, "notes": ["The remaining notes are on the crystal's structure and ground state.", "The gap of a halide in r²SCAN+rVV10 is typically 25 to 35% too narrow, by our tests.", "With spin–orbit coupling a gap in r²SCAN+rVV10 is usually too narrow, so it needn't be nearer the real one than the gap without."], "caution": "Some of these results are doubtful; see the notes after them.", "values": {"trapping_energy_eV": null}, "structure": {"cell": {"a": 7.889, "b": 8.269, "c": 13.759, "beta": 124.45}, "sites": [["K", "4e", 0.2818, 0.0854, 0.7532], ["Te", "2a", 0, 0, 0], ["I", "4e", 0.1636, 0.0047, 0.2533], ["I", "4e", 0.2307, 0.6976, 0.0382], ["I", "4e", 0.3529, 0.1968, 0.0466]], "relaxed_in": "r²SCAN+rVV10", "starting_structure": "a calculated one from the Materials Project"}, "ground_state": {"method": "r²SCAN+rVV10", "program": "our DFT code", "energy_above_hull_meV_per_atom": 0, "magnetic_order": "none"}, "notes_on_the_results": {"notes": ["The supercell has 54 atoms, and its images lie 11.4 Å apart. In that cell, at one mean-value k-point, away from Γ, VASP relaxed six starting distortions with PBEsol, and then with r²SCAN+rVV10 the three lowest that stayed localised. In r²SCAN+rVV10, at that k-point, the undistorted cell's highest filled orbital is 89% on I and 11% on Te, counting only what lies within spheres about the atoms. The hole's level is the energy of the highest filled orbital of the distorted, neutral cell.", "The numbers below aren't settled, and the hole may not be trapped at all, since it is spread over many atoms, and bound only by the correction for the cell's size.", "The hole may trap itself, but gains only 0.06 eV over a free one at the valence-band top, which is within this method's error. Its level lies 0.26 eV above that edge, and the distortion costs 0.20 eV of that.", "12% of its orbital is on one I, with 41% in all on five more I and 9% on one Te, up to 7.8 Å away. The first I's bond to Te, of 2.96 Å, shortens by 0.03 Å, and its 2 bonds to K, of 3.52 to 3.55 Å, lengthen by between 0.06 and 0.14 Å.", "These energies already include pydefect's correction for the cell's small size, mostly for the ions' polarisation beyond it. It lowers the hole's energy by 0.10 eV and deepens its level by 0.19 eV, but those parts depend on the supercell, and only the totals belong to the crystal. The correction uses a high-frequency permittivity of 5.1 to 5.2 by axis, and a static permittivity of 8.2 to 8.8 by axis.", "Other starting structures left the hole on a pair of I that were 4.01 Å apart, 0.00 eV higher (too little to tell which is truly lower). Spin–orbit coupling is left out, which on I could change the trapping energy by a tenth of an eV or more.", "Hopping barrier: not settled, since at a hop's midpoint the carrier spreads too far for this cell to show whether it is still bound.", "The remaining notes are on the crystal's structure and ground state.", "Only estimates put some other structures of this formula higher, so one may still be lower. They rest partly on a stored DFT result in our DFT code's r²SCAN, shifted by a fit to the scale of our DFT code's r²SCAN+rVV10, and partly on a structure that a learned potential relaxed, and DFT didn't.", "The ground state's band edges weren't searched for again with spin–orbit coupling, so its gap with that may be too wide."]}, "run_times": {"this_property": ["Our DFT code, r²SCAN single point (18 atoms, 18 k-points): 20 s on 4 vCPUs (AMD EPYC).", "Our DFT code, r²SCAN single point (18 atoms, 60 k-points): 16 s on 16 vCPUs (AMD EPYC).", "Our DFT code, r²SCAN single point with band energies, 5 runs (18 atoms, 18 k-points): from 10 s (bands at 10 k-points) to 25 s (bands at 56 k-points) on 16 vCPUs (AMD EPYC), summing to 77 s.", "Our DFT code, r²SCAN DFPT Γ-point phonons, permittivity and Born charges with their ground state (18 atoms, 24 k-points, further k-points of its own for the field's response): 3.5 min on 16 vCPUs (Intel Xeon).", "pydefect, finite-size charge corrections, 8 runs: 2 to 6 s each on 4 vCPUs (AMD EPYC), summing to 32 s."]}}